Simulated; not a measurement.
{"material": "amorphous La₀.₆Ca₀.₄O₁.₃ on GaN", "family": "amorphous insulators on GaN and silicon carbide", "design": {"channel": "GaN", "host": "La", "guest": "Ca", "share": 0.4, "nitrogen": 0}, "what": "one cell of amorphous La₀.₆Ca₀.₄O₁.₃", "formula": "Ca17La26O56", "method": "Quenched from the melt with the learned potential PET-MAD, which also gave the vibrations, and relaxed with its cell in r²SCAN (our DFT code). The gap with vibrations is from one snapshot, so its difference from the gap at rest is noisy. A gap is at Γ. It passes over one filled level for every 20 anions, and up to as many empty ones that are spread over fewer than ten atoms. The optical permittivity is from r²SCAN in VASP.", "check_against_measurements": {"summary": "Barriers for holes were compared with 18 photoemission values from three groups, mostly of simple oxides on GaN. A change of insulator within one group's values was 0.63 eV off, against 1.03 eV for predicting no change, but among the metal oxides alone it was hardly better than predicting no change. Barriers for electrons failed the same check (1.6 eV off, no better than no change), and oxynitrides, the interface's own dipole and the other properties are unchecked.", "properties": {"barrier for holes": {"bar": "missed, with an error in a change of 0.63 eV, where 0.5 was allowed and predicting no change gives 1.03", "least_change_taken_as_resolved": "0.65 eV"}}, "failed": {"barrier for electrons": "an error in a change of 1.63 eV, against a bar of 0.50 and 1.60 for predicting no change"}}, "known_limit": "Against 12 measured cases on GaN and SiC, ten of this method's conduction edges were within about 0.8 eV, as often high as low. MgO's was about 3 eV too low, and that of an oxide of Al and Ti 1.5 eV too high. So a change in the barrier for electrons between insulators was no better than predicting none.", "caveats": ["By our own rule, a cell is partly crystallised if its cations' strongest Bragg peak is over half a perfect crystal's. Glassy ones have 0.15 to 0.4 of it, and some lie between.", "The hybrid's gaps of these glasses can miss those of real films by about 2 eV either way. Silica's is 9.9 eV against a measured 8.9 (Afanas'ev and Stesmans, 2000), and MgO's barriers on GaN are 2.3 eV for holes and 0.1 for electrons, against a measured 1.2 and 2.8 (Supardan and colleagues, 2019)."], "quench_ps": 13.8, "partly_crystallised": false, "density_g_cm3": 4.658, "optical_permittivity_zz": 3.61, "gap_ev": {"r2scan": 3.054, "hse06": 4.013, "dielectric_dependent_pbe0": 4.964, "dielectric_dependent_pbe0_with_vibrations": 4.752}, "cations": {"Ca": {"anions_around": 4.765, "median_bond_angstrom": 2.302}, "La": {"anions_around": 5.731, "median_bond_angstrom": 2.414}}, "largest_force_left_ev_angstrom": 0.054, "structure_from_learned_potential": {"lattice_angstrom": [[12.194, 0.0, 0.0], [0.0, 12.194, 0.0], [0.0, 0.0, 12.194]], "sites_fractional": [["La", 0.4045, 0.69, 0.9613], ["La", 0.77, 0.1585, 0.836], ["O", 0.1189, 0.3123, 0.9612], ["Ca", 0.5896, 0.9643, 0.8397], ["Ca", 0.9847, 0.0714, 0.5417], ["O", 0.0438, 0.5331, 0.8476], ["La", 0.7107, 0.6347, 0.9341], ["Ca", 0.8391, 0.9251, 0.0799], ["O", 0.5733, 0.7788, 0.8609], ["O", 0.0472, 0.9217, 0.4559], ["La", 0.1105, 0.9838, 0.2895], ["O", 0.6708, 0.9822, 0.2026], ["La", 0.708, 0.7473, 0.6658], ["Ca", 0.3606, 0.7996, 0.465], ["O", 0.695, 0.816, 0.4854], ["O", 0.6009, 0.4139, 0.5439], ["O", 0.2939, 0.1705, 0.6769], ["La", 0.5871, 0.1362, 0.0899], ["O", 0.3682, 0.2929, 0.4432], ["O", 0.0019, 0.6642, 0.0631], ["Ca", 0.1006, 0.598, 0.4211], ["La", 0.8021, 0.3473, 0.1279], ["La", 0.6328, 0.5931, 0.4526], ["O", 0.9279, 0.197, 0.1664], ["O", 0.2782, 0.6499, 0.3629], ["O", 0.7204, 0.025, 0.9695], ["O", 0.4275, 0.2579, 0.9814], ["O", 0.0636, 0.0055, 0.6947], ["Ca", 0.4285, 0.7942, 0.7187], ["O", 0.6378, 0.2514, 0.7493], ["La", 0.3993, 0.0722, 0.3711], ["O", 0.0709, 0.7753, 0.7895], ["Ca", 0.5788, 0.5885, 0.1735], ["O", 0.8157, 0.0398, 0.4672], ["Ca", 0.0308, 0.3591, 0.8065], ["La", 0.2504, 0.998, 0.749], ["La", 0.0738, 0.3024, 0.272], ["La", 0.6392, 0.9963, 0.5502], ["O", 0.9179, 0.9457, 0.2501], ["Ca", 0.563, 0.3147, 0.3859], ["O", 0.6995, 0.2688, 0.9839], ["O", 0.7406, 0.5195, 0.0935], ["La", 0.4799, 0.2148, 0.6449], ["La", 0.0584, 0.1357, 0.0179], ["Ca", 0.9477, 0.6454, 0.7104], ["La", 0.1942, 0.5772, 0.7381], ["O", 0.692, 0.6708, 0.2967], ["O", 0.1529, 0.4188, 0.4133], ["O", 0.1663, 0.1447, 0.1692], ["O", 0.2403, 0.649, 0.0495], ["O", 0.8217, 0.7319, 0.8155], ["O", 0.5204, 0.4891, 0.3203], ["O", 0.5182, 0.6832, 0.5863], ["O", 0.0877, 0.1727, 0.4228], ["O", 0.1774, 0.3855, 0.7049], ["O", 0.4757, 0.7598, 0.1537], ["La", 0.3275, 0.468, 0.3342], ["Ca", 0.3071, 0.2553, 0.1134], ["O", 0.9004, 0.8066, 0.6168], ["O", 0.9596, 0.6798, 0.3486], ["La", 0.8669, 0.6385, 0.1907], ["O", 0.7518, 0.7622, 0.0724], ["O", 0.5567, 0.1499, 0.4733], ["O", 0.7817, 0.5841, 0.5958], ["La", 0.8018, 0.0954, 0.2918], ["La", 0.3208, 0.9977, 0.0449], ["La", 0.1054, 0.504, 0.0484], ["O", 0.4965, 0.9975, 0.9972], ["O", 0.8819, 0.2812, 0.7408], ["La", 0.8813, 0.8312, 0.4256], ["O", 0.1836, 0.8891, 0.1282], ["O", 0.2251, 0.1022, 0.92], ["O", 0.0986, 0.6366, 0.5951], ["O", 0.2261, 0.4004, 0.1873], ["O", 0.7429, 0.9862, 0.7259], ["O", 0.4205, 0.1274, 0.1958], ["O", 0.4275, 0.3643, 0.7564], ["Ca", 0.6085, 0.8385, 0.308], ["La", 0.7467, 0.4042, 0.6627], ["O", 0.4899, 0.006, 0.6916], ["O", 0.9841, 0.961, 0.9655], ["La", 0.2024, 0.2849, 0.5443], ["O", 0.4984, 0.9249, 0.4239], ["Ca", 0.1014, 0.8255, 0.6046], ["O", 0.6828, 0.2502, 0.244], ["Ca", 0.2921, 0.7613, 0.2136], ["Ca", 0.4893, 0.5233, 0.6851], ["La", 0.9201, 0.9062, 0.7861], ["Ca", 0.2826, 0.274, 0.8402], ["O", 0.6504, 0.5068, 0.7858], ["O", 0.9695, 0.4455, 0.1807], ["O", 0.306, 0.864, 0.8989], ["O", 0.5296, 0.5535, 0.9961], ["Ca", 0.6007, 0.8633, 0.0607], ["O", 0.2851, 0.9176, 0.3377], ["O", 0.2845, 0.8494, 0.6232], ["La", 0.1093, 0.7919, 0.9778], ["La", 0.55, 0.3777, 0.9075], ["O", 0.3704, 0.6281, 0.7823]]}, "structure_after_r2scan": {"lattice_angstrom": [[12.341, 0.104, 0.203], [0.104, 12.139, 0.127], [0.203, 0.127, 12.352]], "sites_fractional": [["La", 0.4071, 0.6937, 0.9642], ["La", 0.7773, 0.1809, 0.8379], ["O", 0.9356, 0.2526, 0.9514], ["Ca", 0.6159, 0.9451, 0.8536], ["Ca", 0.9816, 0.0704, 0.5352], ["O", 0.0819, 0.5182, 0.8621], ["La", 0.708, 0.6363, 0.9376], ["Ca", 0.8355, 0.917, 0.0836], ["O", 0.5766, 0.7741, 0.9203], ["O", 0.0554, 0.9187, 0.4533], ["La", 0.12, 0.9982, 0.2898], ["O", 0.679, 0.9776, 0.2069], ["La", 0.7272, 0.7364, 0.651], ["Ca", 0.3551, 0.7976, 0.4588], ["O", 0.7125, 0.8302, 0.4804], ["O", 0.5775, 0.4127, 0.5433], ["O", 0.3179, 0.1549, 0.6696], ["La", 0.6007, 0.131, 0.0927], ["O", 0.36, 0.2973, 0.4549], ["O", 0.0017, 0.6754, 0.0648], ["Ca", 0.093, 0.5948, 0.4389], ["La", 0.8225, 0.3383, 0.1007], ["La", 0.6038, 0.5812, 0.441], ["O", 0.9423, 0.1985, 0.1914], ["O", 0.264, 0.6538, 0.3668], ["O", 0.7334, 0.0303, 0.9702], ["O", 0.4094, 0.248, 0.9745], ["O", 0.0485, 0.0159, 0.6895], ["Ca", 0.4233, 0.7953, 0.6968], ["O", 0.6273, 0.2688, 0.7451], ["La", 0.4045, 0.07, 0.3861], ["O", 0.0759, 0.8019, 0.7957], ["Ca", 0.5751, 0.5772, 0.168], ["O", 0.8221, 0.0431, 0.4659], ["Ca", 0.0142, 0.3479, 0.8127], ["La", 0.2214, 0.9964, 0.7478], ["La", 0.0783, 0.3079, 0.2723], ["La", 0.6554, 1.0, 0.5592], ["O", 0.9307, 0.9471, 0.2435], ["Ca", 0.559, 0.2932, 0.3427], ["O", 0.6802, 0.2747, 0.9811], ["O", 0.7464, 0.514, 0.0919], ["La", 0.4812, 0.262, 0.6153], ["La", 0.0429, 0.12, 0.0332], ["Ca", 0.9831, 0.6546, 0.7551], ["La", 0.2239, 0.5325, 0.7325], ["O", 0.6796, 0.6646, 0.2918], ["O", 0.1477, 0.4155, 0.4256], ["O", 0.1821, 0.1656, 0.1655], ["O", 0.2384, 0.669, 0.0601], ["O", 0.8246, 0.7315, 0.8164], ["O", 0.5079, 0.4713, 0.3046], ["O", 0.4778, 0.6734, 0.5556], ["O", 0.0942, 0.1671, 0.4187], ["O", 0.1683, 0.3472, 0.715], ["O", 0.4632, 0.7422, 0.1549], ["La", 0.3206, 0.4728, 0.3439], ["Ca", 0.3312, 0.2692, 0.137], ["O", 0.9114, 0.7975, 0.6173], ["O", 0.9588, 0.6698, 0.3483], ["La", 0.8598, 0.6307, 0.1935], ["O", 0.7533, 0.7568, 0.0798], ["O", 0.5585, 0.1517, 0.4757], ["O", 0.7499, 0.577, 0.5561], ["La", 0.8094, 0.0943, 0.2903], ["La", 0.3212, 0.0228, 0.0223], ["La", 0.1126, 0.528, 0.0595], ["O", 0.5019, 0.9955, 0.0086], ["O", 0.8768, 0.3069, 0.7173], ["La", 0.8963, 0.83, 0.4195], ["O", 0.1885, 0.9177, 0.1185], ["O", 0.1967, 0.1191, 0.9072], ["O", 0.1133, 0.6266, 0.6169], ["O", 0.2285, 0.4129, 0.1918], ["O", 0.7578, 0.021, 0.7296], ["O", 0.4574, 0.176, 0.2329], ["O", 0.4035, 0.3934, 0.7489], ["Ca", 0.6213, 0.8403, 0.3272], ["La", 0.7382, 0.41, 0.65], ["O", 0.5833, 0.8749, 0.6902], ["O", 0.9794, 0.9556, 0.9659], ["La", 0.1955, 0.2681, 0.5446], ["O", 0.4983, 0.9225, 0.4325], ["Ca", 0.1039, 0.8202, 0.6048], ["O", 0.7009, 0.2446, 0.2266], ["Ca", 0.2883, 0.7687, 0.2132], ["Ca", 0.4958, 0.5422, 0.6885], ["La", 0.9123, 0.9153, 0.7884], ["Ca", 0.2931, 0.257, 0.8237], ["O", 0.6535, 0.5235, 0.7794], ["O", 0.974, 0.4464, 0.1718], ["O", 0.3023, 0.8878, 0.8937], ["O", 0.5203, 0.5407, 0.9959], ["Ca", 0.5923, 0.8513, 0.0856], ["O", 0.2905, 0.9259, 0.3297], ["O", 0.2821, 0.8695, 0.6143], ["La", 0.1152, 0.8094, 0.9822], ["La", 0.5385, 0.3757, 0.9008], ["O", 0.37, 0.6381, 0.786]]}, "run_times": ["r²SCAN and HSE06 on the channel's crystal in our DFT code (4 atoms): 11 s on 16 vCPUs (Intel Xeon).", "melt, quench and vibrations of the glass with PET-MAD, 6 runs (99 atoms): 762 to 4,415 s each on 4 vCPUs (AMD EPYC, Intel Xeon).", "r²SCAN relaxation of the glass in our DFT code, 6 runs (99 atoms): 246 to 858 s each on 16 vCPUs (AMD EPYC, Intel Xeon).", "levels of the glass in our DFT code, once with HSE06 and twice with dielectric-dependent PBE0, 6 runs (99 atoms): 327 to 1,084 s each on 16 vCPUs (AMD EPYC, Intel Xeon).", "melt and quench of the insulator on the channel with PET-MAD, 10 runs (276 atoms): 715 to 1,442 s each on 16 vCPUs (AMD EPYC, Intel Xeon).", "r²SCAN relaxation of the stack in our DFT code, 10 runs (366 atoms): 566 to 914 s each on 16 vCPUs (AMD EPYC, Intel Xeon)."]}